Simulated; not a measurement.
{"formula": "Ti6BN3", "space_group": "P2_1/m", "property": "electric field gradients and quadrupole couplings", "method": {"name": "r²SCAN", "program": "dft", "known_error": "In our tests on 74 crystals, 83 quadrupole couplings of various elements lay typically 10% from the measured ones, and within 25% four times in five, though small ones can be far off."}, "notes": ["The gradients are for atoms at rest. Vzz is the tensor's principal value of largest size. A coupling is the size of eQVzz/h, for the isotope's tabulated quadrupole moment Q (Stone, IAEA, INDC(NDS)-0833, 2021). A site's number counts its element's sites in the structure's order."], "caution": "Some of these results are doubtful; see the notes after them.", "values": {"sites": {"Ti1": {"Vzz_1e21_V_per_m2": 2.76, "asymmetry": 0.17, "isotope": "49Ti", "quadrupole_coupling_size_MHz": 16.5, "highest_NQR_line_MHz": 3.52}, "Ti2": {"Vzz_1e21_V_per_m2": 1.41, "asymmetry": 0.88, "isotope": "49Ti", "quadrupole_coupling_size_MHz": 8.39, "highest_NQR_line_MHz": 1.65}, "Ti3": {"Vzz_1e21_V_per_m2": 3.04, "asymmetry": 0.96, "isotope": "49Ti", "quadrupole_coupling_size_MHz": 18.2, "highest_NQR_line_MHz": 3.51}, "Ti4": {"Vzz_1e21_V_per_m2": 3.9, "asymmetry": 0.57, "isotope": "49Ti", "quadrupole_coupling_size_MHz": 23.3, "highest_NQR_line_MHz": 4.82}, "Ti5": {"Vzz_1e21_V_per_m2": 4.59, "asymmetry": 0.54, "isotope": "49Ti", "quadrupole_coupling_size_MHz": 27.4, "highest_NQR_line_MHz": 5.7}, "Ti6": {"Vzz_1e21_V_per_m2": -1.56, "asymmetry": 0.79, "isotope": "49Ti", "quadrupole_coupling_size_MHz": 9.3, "highest_NQR_line_MHz": 1.86}, "B": {"Vzz_1e21_V_per_m2": 0.27, "asymmetry": 0.84, "Vzz_axis": "at 60° to its shortest bond (to Ti)", "isotope": "11B", "quadrupole_coupling_size_MHz": 0.262, "highest_NQR_line_MHz": 0.145}, "N1": {"Vzz_1e21_V_per_m2": 0.88, "asymmetry": 0.3, "isotope": "14N", "quadrupole_coupling_size_MHz": 0.433, "highest_NQR_line_MHz": 0.358}, "N2": {"Vzz_1e21_V_per_m2": 1.27, "asymmetry": 0.13, "isotope": "14N", "quadrupole_coupling_size_MHz": 0.628, "highest_NQR_line_MHz": 0.491}, "N3": {"Vzz_1e21_V_per_m2": 0.88, "asymmetry": 0.15, "isotope": "14N", "quadrupole_coupling_size_MHz": 0.436, "highest_NQR_line_MHz": 0.344}}}, "structure": {"cell": {"a": 9.009, "b": 3.004, "c": 9.327, "beta": 115.51}, "sites": [["Ti", "2e", 0.0415, 0.25, 0.3988], ["Ti", "2e", 0.254, 0.25, 0.7703], ["Ti", "2e", 0.4174, 0.25, 0.5749], ["Ti", "2e", 0.437, 0.25, 0.1166], ["Ti", "2e", 0.7688, 0.25, 0.7272], ["Ti", "2e", 0.8923, 0.25, 0.0662], ["B", "2e", 0.7838, 0.25, 0.4326], ["N", "2e", 0.0242, 0.25, 0.773], ["N", "2e", 0.4089, 0.25, 0.3413], ["N", "2e", 0.6552, 0.25, 0.062]], "relaxed_in": "r²SCAN", "starting_structure": "a calculated one from the Alexandria database"}, "ground_state": {"method": "r²SCAN", "program": "dft", "energy_above_hull_meV_per_atom": 98, "magnetic_order": "none"}, "notes_on_the_results": {"notes": ["By Löwdin's projections, B's p orbital along the axis of Vzz holds 0.96 electrons, and the two across it 0.95 each on average. These counts move charge from anions to cations, so they compare only between sites with like neighbours, and to about 0.03 electron. In our tests an imbalance of under 0.2 electron followed the gradient poorly.", "At Ti1, Ti2, Ti3, Ti4, Ti5, Ti6, N1, N2 and N3, a coarser mesh of k-points may change the gradient by up to a quarter, or by 0.04 × 10²¹ V/m² where it is small.", "Where the asymmetry is near 1, Vzz's sign and axis say little."]}, "run_times": {"this_property": ["r²SCAN single point with electric field gradients, 2 runs (20 atoms): 22 s (390 k-points) and 43 s (832 k-points) on 16 vCPUs (AMD EPYC).", "r²SCAN single point (20 atoms, 390 k-points): 27 s on 16 vCPUs (AMD EPYC).", "Together these used 25 vCPU-minutes."]}}